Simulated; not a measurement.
{"formula": "KGaP2O7", "space_group": "P2_1/c", "property": "elastic stiffness", "method": {"name": "r²SCAN, from the stresses under small strains with the atoms relaxed, at 0 K", "program": "dft", "known_error": "In our tests of r²SCAN on semiconductors and insulators without moments, the bulk modulus was typically 6% from the measured one (167 crystals), and the shear modulus 4%, mostly too high (57)."}, "notes": ["The remaining notes are on the crystal's structure and ground state.", "The gap in r²SCAN is typically 20 to 30% too narrow, by our tests."], "caution": "Some of these results are doubtful; see the notes after them.", "values": {"bulk_modulus_GPa": null, "shear_modulus_GPa": null, "young_modulus_GPa": null, "poisson_ratio": null, "elastically_stable": null, "elastic_constants_GPa": null, "density_g_per_cm3": 3.32}, "structure": {"cell": {"a": 7.328, "b": 9.856, "c": 8.182, "beta": 106.81}, "sites": [["K", "4e", 0.1753, 0.1788, 0.0544], ["Ga", "4e", 0.2368, 0.5999, 0.2608], ["P", "4e", 0.1311, 0.5966, 0.8316], ["P", "4e", 0.4408, 0.6358, 0.6915], ["O", "4e", 0.0055, 0.5058, 0.2785], ["O", "4e", 0.0811, 0.737, 0.7533], ["O", "4e", 0.1424, 0.592, 0.0163], ["O", "4e", 0.3196, 0.6049, 0.5122], ["O", "4e", 0.3386, 0.5573, 0.8149], ["O", "4e", 0.3586, 0.0781, 0.7652], ["O", "4e", 0.4526, 0.7148, 0.2434]], "relaxed_in": "r²SCAN", "starting_structure": "a calculated one from the Materials Project"}, "ground_state": {"method": "r²SCAN", "program": "dft", "energy_above_hull_meV_per_atom": 0, "magnetic_order": "none"}, "notes_on_the_results": {"notes": ["A strain of about 1% moves atoms by up to 0.35 Å, too far for the stresses to be taken as linear in it, so there are no reliable elastic constants. The crystal is very soft along that motion, or unstable. Atoms of the site O3, counting that element's sites in the structure's order, move furthest, one of them roughly along [1−10], under the strain ε₂ = −1%, ε₄ = +1.5% (x along a and y in the plane of a and b).", "A linear fit to the stresses all the same gives, in GPa, C₁₁ = 98.5, C₁₂ = 31.3, C₁₃ = 33.2, C₂₂ = 120, C₂₃ = 29.3, C₃₃ = 145, C₄₄ = 24.2, C₅₅ = 35.2, C₆₆ = 55.1, C₁₅ = 2.6, C₂₅ = 17.2, C₃₅ = 6.0, C₄₆ = 6.1 (atoms relaxed under strains of about 1%, x along a and y in the plane of a and b). Hill's mean of those gives a bulk modulus of 59.6 GPa and a shear modulus of 38.4 GPa. These numbers may be far off, and don't count as results."]}, "run_times": {"this_property": ["r²SCAN relaxation in a fixed cell for the elastic constants, 8 runs (44 atoms, 45 k-points): from 53 s (6 steps) to 3.1 min (10 steps) on 16 vCPUs (Intel Xeon), summing to 13 min."]}}